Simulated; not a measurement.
{"formula": "AuSc4Se3", "space_group": "P2/c", "property": "electric field gradients and quadrupole couplings", "method": {"name": "r²SCAN", "program": "dft", "known_error": "These runs use's own PAW data, which differ from the ground state's."}, "notes": ["The gradients are for atoms at rest. Vzz is the tensor's principal value of largest size. A coupling is the size of eQVzz/h, for the isotope's tabulated quadrupole moment Q (Stone, IAEA, INDC(NDS)-0833, 2021). A site's number counts its element's sites in the structure's order.", "Spin–orbit coupling is left out, which can move the gradients at and beside Au. In our tests it moved some heavy elements' by next to nothing, and Bi's in Bi₂Se₃ by over half."], "caution": "Some of these results are doubtful; see the notes after them.", "values": {"sites": {"Au": {"Vzz_1e21_V_per_m2": 19.0, "asymmetry": 0.9, "Vzz_axis": "along c", "isotope": "197Au", "quadrupole_coupling_size_MHz": 251, "highest_NQR_line_MHz": 142}, "Sc1": {"Vzz_1e21_V_per_m2": -1.85, "asymmetry": 0.43, "isotope": "45Sc", "quadrupole_coupling_size_MHz": 9.86, "highest_NQR_line_MHz": 2.07}, "Sc2": {"Vzz_1e21_V_per_m2": 1.89, "asymmetry": 0.27, "isotope": "45Sc", "quadrupole_coupling_size_MHz": 10.1, "highest_NQR_line_MHz": 2.14}, "Se1": {"Vzz_1e21_V_per_m2": 1.91, "asymmetry": 0.08}, "Se2": {"Vzz_1e21_V_per_m2": -1.33, "asymmetry": 0.22}, "Se3": {"Vzz_1e21_V_per_m2": -1.41, "asymmetry": 0.17}}}, "structure": {"cell": {"a": 6.851, "b": 7.782, "c": 6.617, "beta": 109.24}, "sites": [["Au", "2e", 0, 0.118, 0.25], ["Sc", "4g", 0.2432, 0.3672, 0.4956], ["Sc", "4g", 0.2504, 0.1265, 0.0011], ["Se", "2e", 0, 0.6215, 0.25], ["Se", "2f", 0.5, 0.3823, 0.25], ["Se", "2f", 0.5, 0.8727, 0.25]], "relaxed_in": "r²SCAN", "starting_structure": "a calculated one from the Alexandria database"}, "ground_state": {"method": "r²SCAN", "program": "dft", "energy_above_hull_meV_per_atom": 38, "magnetic_order": "none"}, "notes_on_the_results": {"notes": ["By Löwdin's projections in the DFT code, Au's d orbitals hold 9.55 electrons, and dxy + dx²−y² − (dxz + dyz)/2 − dz² is −0.01, with z along the axis of Vzz. These counts move charge from anions to cations, so they compare only between sites with like neighbours, and to about 0.03 electron. A positive imbalance makes Vzz more positive, but uneven p orbitals, which aren't counted, often outweigh it.", "The gradient at Au is less sure than the known error says. Those of linear gold(I) were 11 to 38% too small, and those of square-planar gold(III) up to 1.9 mm/s off, most of all where the measured one is near zero.", "At Sc1, Sc2, Se1, Se2 and Se3, a coarser mesh of k-points may change the gradient by up to a quarter, or by 0.04 × 10²¹ V/m² where it is small.", "Where the asymmetry is near 1, Vzz's sign and axis say little."]}, "run_times": {"this_property": ["r²SCAN single point with electric field gradients (16 atoms, 520 k-points): 73 s on 16 vCPUs (Intel Xeon).", "r²SCAN single point with electric field gradients on a coarser k-mesh as a check (16 atoms, 300 k-points): 4.4 min on 4 vCPUs (Intel Xeon).", "r²SCAN single point (16 atoms, 300 k-points): 26 s on 16 vCPUs (AMD EPYC).", "Together these used 44 vCPU-minutes."]}}